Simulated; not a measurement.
{"series": "About 7.5 foreign atoms per nm² between Cu(111) and Ru(0001)", "what_changes": "their element", "about": "These values are gathered from the members' own records, and the series may have further members that aren't given here. A pair of members is compared in the methods that have both. The methods disagree on it if two put it in opposite orders, each by more than any stated margin, and it's otherwise too close to tell if one is within that margin. Signs are counted likewise. A percentage is null where the mean size is within the margin. Agreement between methods doesn't show that they're right.", "quantities": [{"quantity": "the specific resistance at 300 K, in fΩ m²", "methods_and_checks": ["Landauer transmission at zero bias between perfect leads, by plane-wave DFT, with every method on one structure. The value is 1/G − (1/G₁ + 1/G₂)/2, where G₁ and G₂ are the ballistic conductances of the two leads alone. A join with foreign atoms is in the lowest form that was found with the conductors' faces free to rearrange, and not as a process would leave it. Leads of one conductor are aligned or twinned, so their clean join has no ordinary grain boundary and little or no resistance, whereas two conductors' has its own. Its values can differ twofold between nearly tied forms, or between repeats. This method missed its lab check. On sharp joins of 27 pairs of elemental metals, the main method differed from the resistances measured in cold, mostly sputtered multilayers by a factor of 1.8 on average, with 16 too high, and several off by over threefold. A magnet counted by a quarter of the sum of its two spins' resistances. Without the 4 pairs that mix most in those samples the mean factor was 1.6. Where two pairs' measurements differ by over 75%, it ordered them rightly 83% of the time. Through a layer of h-BN it was many orders of magnitude under the one measurement, whose transferred sheet may not have been in clean contact. We found no usable measurement for a conducting liner, a residue or a compound's join."], "members": [{"member": "C", "note": "It has 6.8 per nm². 13:12 cells of Cu:Ru, with their closest rows 16° apart and strains of up to 1.4%. From the bottom up, the repeat's layers of atoms around the C are 13 Cu / 13 Cu / 5 C / 12 Ru / 12 Ru, with 2.1, 1.3, 1.2 and 2.2 Å between their mean heights. The plane there that the fewest bonds between the leads' atoms cross has 39% as many as in the lower crystal, counting a bond as fading from 2.72 to 3.04 Å. Other forms, in r²SCAN: 0.942 (0.01 J/m² higher) and 0.95 (0.01 J/m² higher).", "r²SCAN": 0.966, "PBEsol": 0.964, "LAK": 0.97}, {"member": "Cl", "note": "It has 6.8 per nm². 13:12 cells of Cu:Ru, with their closest rows 16° apart and strains of up to 1.4%. From the bottom up, the repeat's layers of atoms around the Cl are 13 Cu / 13 Cu / 5 Cl + 4 Cu / 12 Cu / 12 Ru, with 2.0, 2.2, 2.1 and 2.1 Å between their mean heights. The plane there that the fewest bonds between the leads' atoms cross has 27% as many as in the lower crystal, counting a bond as fading from 2.72 to 3.04 Å. Other forms, in r²SCAN: 2.73 (0.01 J/m² higher) and 2.56 (0.02 J/m² higher).", "r²SCAN": 2.7, "PBEsol": 2.48, "LAK": 2.84}, {"member": "F", "note": "It has 6.8 per nm². 13:12 cells of Cu:Ru, with their closest rows 16° apart and strains of up to 1.4%. From the bottom up, the repeat's layers of atoms around the F are 13 Cu / 13 Cu / 9 Cu + 4 F / 12 Cu + 1 F / 12 Ru, with 2.0, 2.0, 2.1 and 2.2 Å between their mean heights. The plane there that the fewest bonds between the leads' atoms cross has 68% as many as in the lower crystal, counting a bond as fading from 2.72 to 3.04 Å. Other forms, in r²SCAN: 2.08 (0.00 J/m² higher) and 2.14 (0.03 J/m² higher).", "r²SCAN": 1.71, "PBEsol": 1.69, "LAK": 1.72}, {"member": "N", "note": "It has 6.8 per nm². 13:12 cells of Cu:Ru, with their closest rows 16° apart and strains of up to 1.4%. From the bottom up, the repeat's layers of atoms around the N are 13 Cu / 13 Cu / 5 N / 12 Ru / 12 Ru, with 2.1, 1.4, 1.2 and 2.2 Å between their mean heights. The plane there that the fewest bonds between the leads' atoms cross has 36% as many as in the lower crystal, counting a bond as fading from 2.72 to 3.04 Å. Other forms, in r²SCAN: 1.15 (0.01 J/m² higher) and 1.12 (0.01 J/m² higher).", "r²SCAN": 1.13, "PBEsol": 1.12, "LAK": 1.16}, {"member": "O", "note": "It has 6.8 per nm². 13:12 cells of Cu:Ru, with their closest rows 16° apart and strains of up to 1.4%. From the bottom up, the repeat's layers of atoms around the O are 13 Cu / 13 Cu / 3 O + 1 Cu / 10 Cu / 2 O / 12 Ru / 12 Ru, with 2.1, 1.3, 1.0, 1.1, 1.1 and 2.1 Å between their mean heights. The plane there that the fewest bonds between the leads' atoms cross has 58% as many as in the lower crystal, counting a bond as fading from 2.72 to 3.04 Å. Other forms, in r²SCAN: 1.14 (0.03 J/m² higher) and 1.09 (0.05 J/m² higher).", "r²SCAN": 1.34, "PBEsol": 1.3, "LAK": 1.36}], "agreement": {"margin": 0.02, "all methods": {"on_each_member's_sign": {"agree": 5, "disagree": 0}, "on_each_pair's_order": {"agree": 10, "disagree": 0}}, "PBEsol against r²SCAN": {"on_each_member's_sign": {"agree": 5, "disagree": 0}, "on_each_pair's_order": {"agree": 10, "disagree": 0}, "mean_difference": -0.0584, "mean_absolute_difference_as_percent_of_the_mean_size": 3.7, "mean_absolute_difference_in_changes_between_members_as_percent_of_their_mean_size": 11.5}, "LAK against r²SCAN": {"on_each_member's_sign": {"agree": 5, "disagree": 0}, "on_each_pair's_order": {"agree": 10, "disagree": 0}, "mean_difference": 0.0408, "mean_absolute_difference_as_percent_of_the_mean_size": 2.6, "mean_absolute_difference_in_changes_between_members_as_percent_of_their_mean_size": 7.2}}}, {"quantity": "the least work of separation that was found, with the foreign atoms free to take either face, in J/m²", "methods_and_checks": ["Plane-wave DFT, at 0 K, with the other methods as single points. A join with foreign atoms is in the lowest form that was found with the conductors' faces free to rearrange, and not as a process would leave it. Leads of one conductor are aligned or twinned, so their clean join has no ordinary grain boundary and little or no resistance, whereas two conductors' has its own. Its values can differ twofold between nearly tied forms, or between repeats. The work of separation is the least that was found for a cut at the join, with the foreign atoms free to take any place on either face, so a fast crack may need more. The leads' atoms only relax after each such move, though that can rebuild a face. None comes from or goes to the bulk on parting, so the faces keep any vacancies of the join. Works of adhesion missed our lab check, on 12 similar pairs, nearly all with Cu. Clean cells at 0 K differed from the measurements, most of which were made hot, by 99% of their size on average (10 too high)."], "members": [{"member": "C", "note": "It has 6.8 per nm². 13:12 cells of Cu:Ru, with their closest rows 16° apart and strains of up to 1.4%. From the bottom up, the repeat's layers of atoms around the C are 13 Cu / 13 Cu / 5 C / 12 Ru / 12 Ru, with 2.1, 1.3, 1.2 and 2.2 Å between their mean heights. The plane there that the fewest bonds between the leads' atoms cross has 39% as many as in the lower crystal, counting a bond as fading from 2.72 to 3.04 Å.", "r²SCAN": 2.84, "PBEsol": 3.12, "RPBE": 2.04}, {"member": "Cl", "note": "It has 6.8 per nm². 13:12 cells of Cu:Ru, with their closest rows 16° apart and strains of up to 1.4%. From the bottom up, the repeat's layers of atoms around the Cl are 13 Cu / 13 Cu / 5 Cl + 4 Cu / 12 Cu / 12 Ru, with 2.0, 2.2, 2.1 and 2.1 Å between their mean heights. The plane there that the fewest bonds between the leads' atoms cross has 27% as many as in the lower crystal, counting a bond as fading from 2.72 to 3.04 Å. A small or negative work, as in RPBE, is unsure, since these methods have no long-range dispersion and only r²SCAN relaxed the gap.", "r²SCAN": 0.8, "PBEsol": 0.91, "RPBE": 0.14}, {"member": "F", "note": "It has 6.8 per nm². 13:12 cells of Cu:Ru, with their closest rows 16° apart and strains of up to 1.4%. From the bottom up, the repeat's layers of atoms around the F are 13 Cu / 13 Cu / 9 Cu + 4 F / 12 Cu + 1 F / 12 Ru, with 2.0, 2.0, 2.1 and 2.2 Å between their mean heights. The plane there that the fewest bonds between the leads' atoms cross has 68% as many as in the lower crystal, counting a bond as fading from 2.72 to 3.04 Å. On parting, 2 Cu of the leads moved by over 1 Å (up to 1.3), and the work includes whatever that rebuilding gains.", "r²SCAN": 1.53, "PBEsol": 1.53, "RPBE": 0.66}, {"member": "N", "note": "It has 6.8 per nm². 13:12 cells of Cu:Ru, with their closest rows 16° apart and strains of up to 1.4%. From the bottom up, the repeat's layers of atoms around the N are 13 Cu / 13 Cu / 5 N / 12 Ru / 12 Ru, with 2.1, 1.4, 1.2 and 2.2 Å between their mean heights. The plane there that the fewest bonds between the leads' atoms cross has 36% as many as in the lower crystal, counting a bond as fading from 2.72 to 3.04 Å.", "r²SCAN": 2.15, "PBEsol": 2.3, "RPBE": 1.29}, {"member": "O", "note": "It has 6.8 per nm². 13:12 cells of Cu:Ru, with their closest rows 16° apart and strains of up to 1.4%. From the bottom up, the repeat's layers of atoms around the O are 13 Cu / 13 Cu / 3 O + 1 Cu / 10 Cu / 2 O / 12 Ru / 12 Ru, with 2.1, 1.3, 1.0, 1.1, 1.1 and 2.1 Å between their mean heights. The plane there that the fewest bonds between the leads' atoms cross has 58% as many as in the lower crystal, counting a bond as fading from 2.72 to 3.04 Å. On parting, 5 Cu of the leads moved by over 1 Å (up to 1.5), and the work includes whatever that rebuilding gains.", "r²SCAN": 1.78, "PBEsol": 1.78, "RPBE": 0.96}], "agreement": {"margin": 0.05, "all methods": {"on_each_member's_sign": {"agree": 5, "disagree": 0}, "on_each_pair's_order": {"agree": 10, "disagree": 0}}, "PBEsol against r²SCAN": {"on_each_member's_sign": {"agree": 5, "disagree": 0}, "on_each_pair's_order": {"agree": 10, "disagree": 0}, "mean_difference": 0.108, "mean_absolute_difference_as_percent_of_the_mean_size": 5.9, "mean_absolute_difference_in_changes_between_members_as_percent_of_their_mean_size": 15.1}, "RPBE against r²SCAN": {"on_each_member's_sign": {"agree": 5, "disagree": 0}, "on_each_pair's_order": {"agree": 10, "disagree": 0}, "mean_difference": -0.802, "mean_absolute_difference_as_percent_of_the_mean_size": 44.1, "mean_absolute_difference_in_changes_between_members_as_percent_of_their_mean_size": 10.2}}}]}